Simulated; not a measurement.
{"formula": "CuGaZrSe3", "space_group": "Cmcm", "property": "infrared spectrum", "method": {"name": "r²SCAN, from the harmonic vibrations at Γ and the Born charges", "program": "dft", "known_error": "In our tests of r²SCAN on 200 measured infrared and Raman lines of 41 crystals, half of the frequencies were within 1.6% and nine in ten within 7%, soft ones worst, but no intensity was compared with a measurement."}, "notes": ["By symmetry, the optical modes are 5Ag + 4B1g + B2g + 5B3g, seen in Raman spectra alone; 6B1u + 6B2u + 4B3u, seen in infrared spectra alone; and 2Au, seen in neither.", "Only a few kinds of bond are examined in naming a mode's motion, so it may also stretch others.", "The lines are at their harmonic, transverse frequencies, and a negative one is imaginary. Stability away from Γ wasn't calculated. Intensities are areas, averaged over directions and for a mole of the formula as it's written. A relative one has the largest as 100, and is null where symmetry forbids the line. Brackets give the direction of the field that is absorbed. Only the main shares of the kinetic energy are given.", "The remaining notes are on the crystal's structure and ground state.", "r²SCAN puts Cu's and Ag's filled d levels too high, so such a compound's gap is typically 0.6 to 1.1 eV too narrow, and can close."], "values": {"infrared_active_lines": 16, "strongest_line_cm-1": null, "as_calculated_for_the_unstable_structure": {"strongest_line_cm-1": 102, "its_intensity_km_per_mol": 1034, "total_intensity_km_per_mol": 2940, "highest_polar_longitudinal_frequency_cm-1": 248, "lines": [{"frequency_cm-1": -32, "symmetry": "B3u (∥ a)", "relative_intensity": 13, "raman_active": false, "kinetic_energy": "Ga 81%"}, {"frequency_cm-1": -27, "symmetry": "B1g", "relative_intensity": null, "raman_active": true, "kinetic_energy": "Ga 99%"}, {"frequency_cm-1": -14, "symmetry": "B1u (∥ c)", "relative_intensity": 7, "raman_active": false, "kinetic_energy": "Ga 83%"}, {"frequency_cm-1": 46, "symmetry": "Ag", "relative_intensity": null, "raman_active": true, "kinetic_energy": "Ga 98%"}, {"frequency_cm-1": 47, "symmetry": "B2u (∥ b)", "relative_intensity": 28, "raman_active": false, "kinetic_energy": "Ga 81%, Se 16%"}, {"frequency_cm-1": 49, "symmetry": "B3g", "relative_intensity": null, "raman_active": true, "kinetic_energy": "Ga 97%"}, {"frequency_cm-1": 54, "symmetry": "Au", "relative_intensity": null, "raman_active": false, "kinetic_energy": "Se 56%, Zr 44%"}, {"frequency_cm-1": 58, "symmetry": "B1u (∥ c)", "relative_intensity": 19, "raman_active": false, "kinetic_energy": "Se 63%, Zr 36%"}, {"frequency_cm-1": 67, "symmetry": "B3u (∥ a)", "relative_intensity": 0, "raman_active": false, "kinetic_energy": "Cu 54%, Se 33%"}, {"frequency_cm-1": 67, "symmetry": "B1g", "relative_intensity": null, "raman_active": true, "kinetic_energy": "Cu 63%, Se 36%"}, {"frequency_cm-1": 69, "symmetry": "Ag", "relative_intensity": null, "raman_active": true, "kinetic_energy": "Se 59%, Cu 39%"}, {"frequency_cm-1": 73, "symmetry": "B1u (∥ c)", "relative_intensity": 34, "raman_active": false, "kinetic_energy": "Zr 48%, Se 29%, Cu 22%"}, {"frequency_cm-1": 89, "symmetry": "B3g", "relative_intensity": null, "raman_active": true, "kinetic_energy": "Se 51%, Cu 46%"}, {"frequency_cm-1": 91, "symmetry": "B2u (∥ b)", "relative_intensity": 0, "raman_active": false, "kinetic_energy": "Se 62%, Cu 24%"}, {"frequency_cm-1": 98, "symmetry": "Au", "relative_intensity": null, "raman_active": false, "kinetic_energy": "Zr 56%, Se 44%"}, {"frequency_cm-1": 102, "symmetry": "B3u (∥ a)", "relative_intensity": 100, "raman_active": false, "kinetic_energy": "Zr 64%, Se 36%"}, {"frequency_cm-1": 131, "symmetry": "B1g", "relative_intensity": null, "raman_active": true, "kinetic_energy": "Se 99%"}, {"frequency_cm-1": 134, "symmetry": "B2g", "relative_intensity": null, "raman_active": true, "kinetic_energy": "Se 100%"}, {"frequency_cm-1": 145, "symmetry": "B1u (∥ c)", "relative_intensity": 56, "raman_active": false, "kinetic_energy": "Se 64%, Cu 19%, Zr 17%"}, {"frequency_cm-1": 147, "symmetry": "B3g", "relative_intensity": null, "raman_active": true, "kinetic_energy": "Se 89%"}, {"frequency_cm-1": 154, "symmetry": "B2u (∥ b)", "relative_intensity": 0, "raman_active": false, "kinetic_energy": "Zr 55%, Cu 25%, Se 20%"}, {"frequency_cm-1": 160, "symmetry": "Ag", "relative_intensity": null, "raman_active": true, "kinetic_energy": "Se 100%"}, {"frequency_cm-1": 171, "symmetry": "B2u (∥ b)", "relative_intensity": 2, "raman_active": false, "kinetic_energy": "Se 86%"}, {"frequency_cm-1": 171, "symmetry": "B1g", "relative_intensity": null, "raman_active": true, "kinetic_energy": "Se 65%, Cu 35%", "motion": "stretches Cu–Se"}, {"frequency_cm-1": 173, "symmetry": "B3u (∥ a)", "relative_intensity": 4, "raman_active": false, "kinetic_energy": "Se 66%, Cu 32%", "motion": "stretches Cu–Se"}, {"frequency_cm-1": 181, "symmetry": "Ag", "relative_intensity": null, "raman_active": true, "kinetic_energy": "Se 75%, Cu 25%", "motion": "stretches Cu–Se"}, {"frequency_cm-1": 190, "symmetry": "B1u (∥ c)", "relative_intensity": 0, "raman_active": false, "kinetic_energy": "Se 43%, Zr 34%, Cu 24%"}, {"frequency_cm-1": 190, "symmetry": "B3g", "relative_intensity": null, "raman_active": true, "kinetic_energy": "Se 92%"}, {"frequency_cm-1": 202, "symmetry": "Ag", "relative_intensity": null, "raman_active": true, "kinetic_energy": "Se 66%, Cu 34%", "motion": "stretches Cu–Se"}, {"frequency_cm-1": 208, "symmetry": "B2u (∥ b)", "relative_intensity": 0, "raman_active": false, "kinetic_energy": "Zr 51%, Se 30%, Cu 18%"}, {"frequency_cm-1": 212, "symmetry": "B3g", "relative_intensity": null, "raman_active": true, "kinetic_energy": "Se 65%, Cu 35%", "motion": "stretches Cu–Se"}, {"frequency_cm-1": 223, "symmetry": "B1u (∥ c)", "relative_intensity": 3, "raman_active": false, "kinetic_energy": "Se 41%, Zr 39%, Cu 19%", "motion": "stretches Cu–Se"}, {"frequency_cm-1": 232, "symmetry": "B2u (∥ b)", "relative_intensity": 17, "raman_active": false, "kinetic_energy": "Zr 49%, Se 34%"}]}}, "structure": {"cell": {"a": 3.827, "b": 13.729, "c": 10.093}, "sites": [["Cu", "4c", 0, 0.4672, 0.25], ["Ga", "4c", 0, 0.7546, 0.25], ["Zr", "4a", 0, 0, 0], ["Se", "4c", 0, 0.0774, 0.25], ["Se", "8f", 0, 0.3658, 0.0568]], "relaxed_in": "r²SCAN", "starting_structure": "a calculated one from the Alexandria database"}, "ground_state": {"method": "r²SCAN", "program": "dft", "energy_above_hull_meV_per_atom": 135, "magnetic_order": "none"}, "notes_on_the_results": {"notes": ["No line or strength counts as a value, since the structure is unstable.", "The Born charges, as means over directions and each element's atoms, are 0.03 for Cu, 2.81 for Ga, 6.20 for Zr and −3.02 for Se. A line's dipole needn't follow from the mean Born charges, since their principal values run from −0.51 to 0.39 for Cu, from 2.19 to 3.57 for Ga, from 3.11 to 7.98 for Zr and from −5.09 to −1.64 for Se.", "An imaginary frequency means that in r²SCAN the crystal would distort along that vibration. Moving the atoms along the vibration at 32i cm⁻¹ would lower the space group to Ama2."]}, "run_times": {"this_property": ["r²SCAN DFPT Γ-point phonons, permittivity and Born charges with their ground state (12 atoms, 160 k-points, 640-point k-mesh for the density and further k-points of its own for the field's response): 98 s on 16 vCPUs (AMD EPYC).", "r²SCAN DFPT Γ-point phonons with their ground state (12 atoms, 648 k-points): 1.9 min on 16 vCPUs (AMD EPYC).", "Together these used 56 vCPU-minutes."]}}